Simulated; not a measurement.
{"formula": "K3SmU2S6", "space_group": "C2/m", "property": "band gap", "method": {"name": "HSE06, without phonons or spin–orbit coupling", "program": "our DFT code", "known_error": "We have no test on such magnets, and in our tests on four magnetic dioxides of actinides HSE06 missed the measured gap by 0.3 eV on average."}, "notes": ["Real 4f levels can lie within the gap, and absorb light below it.", "HSE06 with spin–orbit coupling isn't set up here for magnets.", "Spin–orbit coupling, which is left out, splits a partly filled f shell, and may change this gap markedly.", "Coordinates of k are in the reciprocal axes of the conventional cell.", "The remaining notes are on the crystal's structure and ground state.", "Sm is calculated as trivalent, with its 4f electrons held in the core, so their moment and levels are left out. Its PAW file is pslibrary's, regenerated with an added f projector that was set by agreement with VASP.", "A partly filled 5f shell has several states in r²SCAN, and a calculation can end in one that is up to 0.1 eV per atom above the lowest, with another gap and another ranking of the magnetic orders.", "The ground state's moments on uranium are the spins alone, without the orbital moments that spin–orbit coupling brings. The real moments on uranium, and their order, may be quite different, or they may vanish.", "r²SCAN puts the filled 5f levels of uranium too high and the empty ones too low, which can close a gap, and then makes its magnetic order unreliable.", "The ground state's values with spin–orbit coupling are our DFT code's without it, plus the changes that VASP finds in r²SCAN, since our DFT code can't add it with our PAW files that hold 4f electrons in the core.", "r²SCAN+rVV10 can give a metal moments that are too large, or that the real one lacks, and can choose the wrong order."], "caution": "The crystal's structure or ground state is in some doubt; see the notes after the results.", "structure": {"cell": {"a": 7.153, "b": 12.384, "c": 7.656, "beta": 108.12}, "sites": [["K", "2a", 0, 0, 0], ["K", "4g", 0, 0.3338, 0], ["Sm", "2d", 0, 0.5, 0.5], ["U", "4h", 0, 0.1666, 0.5], ["S", "4i", 0.2369, 0, 0.7089], ["S", "8j", 0.2362, 0.3335, 0.7087]], "relaxed_in": "r²SCAN+rVV10", "starting_structure": "a calculated one from the Alexandria database"}, "values": {"band_gap_eV": 0.74, "gap_type": "direct", "valence_top_at": "zone-boundary point k = (0, 1, 0)", "conduction_bottom_at": "zone-boundary point k = (0, 1, 0)", "least_direct_gap_eV": 0.74, "band_gap_with_spin_orbit_eV": null}, "ground_state": {"method": "r²SCAN+rVV10", "program": "our DFT code", "energy_above_hull_meV_per_atom": 1, "band_gap_eV": 0.0, "band_gap_with_spin_orbit_eV": 0.0, "magnetic_order_without_4f_moments": "ferromagnetic", "kind_of_order_is_decided_in_this_method": false}, "notes_on_the_results": {"notes": ["Both edges belong to the majority spin.", "The structure was relaxed as a metal's, since r²SCAN+rVV10 leaves it no gap.", "The remaining notes are on the crystal's structure and ground state.", "The magnetic order is undecided, since an order that lay near or below parallel spins in rougher runs has no final run on this structure.", "The ground state's bands, in r²SCAN+rVV10, touch or overlap only slightly, and that functional can close a real gap.", "Spin–orbit coupling takes the ground state's density of states at the Fermi level from 0.06 to 0.00 per eV per atom."]}, "run_times": {"this_property": ["Our DFT code, HSE06 single point with band energies, 3 runs (12 atoms, 48 k-points, spin-polarised): from 7.5 min (bands at 5 k-points) to 35 min (bands at 8 k-points) on 32 vCPUs (AMD EPYC), summing to 78 min.", "Our DFT code, PBEsol+U single point, 2 runs (12 atoms, 8 k-points, spin-polarised): 7 to 83 s each on 4 vCPUs (AMD EPYC).", "Our DFT code, PBEsol+U search for the lowest filling of the orbitals (12 atoms, 8 k-points, spin-polarised, light settings): 68 s on 4 vCPUs (AMD EPYC).", "Together these used 42 vCPU-hours."]}}